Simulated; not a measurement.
{"formula": "Na3SrEu2BiSb2", "space_group": "Amm2", "property": "band gap", "method": {"name": "HSE06, without phonons or spin–orbit coupling", "program": "our DFT code", "known_error": "In our tests on three rock-salt chalcogenides of divalent europium, HSE06's gap was 1 to 1.5 eV narrower than the measured one, and we have no test on its other compounds."}, "notes": ["Whether the gap is direct is judged in the zone of the magnetic cell, which is twice as large as the crystal's primitive cell and folds its bands.", "With divalent europium this gap depends on the code: VASP's is usually about 0.3 eV narrower than our DFT code's.", "Spin–orbit coupling, which is left out, may narrow or close this gap.", "In our tests on 266 insulators with bismuth, it took 0.45 eV off the gap in the median, and up to 1.7.", "HSE06 with spin–orbit coupling isn't set up here for magnets.", "The remaining notes are on the crystal's structure and ground state.", "r²SCAN can make the volume of a compound of divalent Eu 5% too small.", "r²SCAN puts europium's filled 4f states too high, so the real gap may be much wider than r²SCAN's.", "The ground state's two gaps alone don't show whether spin–orbit coupling has inverted the bands.", "r²SCAN+rVV10 can choose the wrong magnetic order, or give one to a crystal that really has none."], "caution": "The crystal's structure or ground state is in some doubt; see the notes after the results.", "values": {"band_gap_eV": 1.16, "gap_type": "direct", "least_direct_gap_eV": 1.16, "band_gap_with_spin_orbit_eV": null}, "structure": {"cell": {"a": 4.834, "b": 14.19, "c": 8.126}, "sites": [["Na", "2a", 0, 0, 0], ["Na", "4d", 0, 0.122, 0.3667], ["Sr", "2b", 0.5, 0, 0.6695], ["Eu", "4e", 0.5, 0.2109, 0.0356], ["Bi", "2b", 0.5, 0, 0.2408], ["Sb", "4d", 0, 0.1686, 0.7465]], "relaxed_in": "r²SCAN+rVV10", "starting_structure": "a calculated one from the Open Quantum Materials Database"}, "ground_state": {"method": "r²SCAN+rVV10", "program": "our DFT code", "energy_above_hull_meV_per_atom": 3, "band_gap_eV": 0.19, "band_gap_with_spin_orbit_eV": 0.09, "magnetic_order": "antiferromagnetic", "kind_of_order_is_decided_in_this_method": false}, "notes_on_the_results": {"notes": ["The remaining notes are on the crystal's structure and ground state.", "The magnetic order is undecided, since the lowest states are too close to rank with confidence."]}, "run_times": {"this_property": ["Our DFT code, HSE06 single point with band energies (18 atoms, 18 k-points, bands at 6 k-points, spin-polarised): 48 s on 16 vCPUs (AMD EPYC)."]}}